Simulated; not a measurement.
{"formula": "C15H20O2", "space_group": "Cc", "property": "refractive index and optical absorption", "method": {"name": "r²SCAN+rVV10 by independent particles, moved to HSE06's gap, without excitons, local fields, phonons or spin–orbit coupling", "program": "dft", "known_error": "In our tests on three crystals of molecules or rare-gas atoms the refractive index was 6 to 9% too high, partly because their relaxed cells are denser than the measured ones."}, "notes": ["Local fields, which are strong in a molecule or a molecular ion, would lower the index most along its bonds, and can halve the birefringence, though they hardly changed a carbonate's.", "The onsets rest on HSE06's gap, which is too narrow in such crystals, and leave out excitons, which lower a real edge and so take back much of that error, or reverse it. In our two tests, that gap lay 0.3 and 0.4 eV above the measured edge of absorption.", "Coordinates of k are in the reciprocal axes of the conventional cell.", "The remaining notes are on the crystal's structure and ground state.", "In a crystal of molecules, the gap in r²SCAN+rVV10 was typically 35 to 45% narrower than by G₀W₀ in our tests."], "values": {"refractive_index_at_long_wavelengths": 1.64, "electronic_permittivity": 2.7, "refractive_index_at_589_nm": 1.67, "refractive_index_at_589_nm_by_polarisation": {"at 39° from c": 1.59, "at 17° from a": 1.69, "along b": 1.73}, "birefringence_at_long_wavelengths": 0.123, "birefringence_at_589_nm": 0.139, "abbe_number": 35, "onset_of_direct_absorption_at_1_per_μm_eV": 5.07, "onset_above_band_gap_eV": 0.04, "onset_of_direct_absorption_at_10_per_μm_eV": 5.45, "direct_absorption_at_589_nm_per_μm": 0, "efficiency_of_an_ideal_solar_cell_0.5_μm_thick_by_direct_absorption_percent": 0.0}, "structure": {"cell": {"a": 7.73, "b": 21.056, "c": 8.584, "beta": 111.99}, "sites": [["C", "4a", 0, 0.0215, 0], ["C", "4a", 0.005, 0.2584, 0.1763], ["C", "4a", 0.0368, 0.3894, 0.659], ["C", "4a", 0.072, 0.4313, 0.081], ["C", "4a", 0.0755, 0.3135, 0.1327], ["C", "4a", 0.084, 0.0431, 0.4942], ["C", "4a", 0.095, 0.1727, 0.7654], ["C", "4a", 0.1079, 0.1967, 0.1956], ["C", "4a", 0.1102, 0.3289, 0.6101], ["C", "4a", 0.2362, 0.0616, 0.6565], ["C", "4a", 0.2536, 0.179, 0.7056], ["C", "4a", 0.2635, 0.2971, 0.7521], ["C", "4a", 0.3283, 0.1247, 0.6606], ["C", "4a", 0.3412, 0.2373, 0.7091], ["C", "4a", 0.4896, 0.1277, 0.6235], ["H", "4a", -0.0137, 0.1412, 0.6851], ["H", "4a", 0.0169, 0.1579, 0.1268], ["H", "4a", 0.001, 0.2931, 0.5543], ["H", "4a", 0.0303, 0.2182, 0.7715], ["H", "4a", 0.11, 0.0572, 0.0447], ["H", "4a", 0.1113, 0.4649, 0.1856], ["H", "4a", 0.1463, 0.1524, 0.8918], ["H", "4a", 0.1452, 0.0443, 0.3977], ["H", "4a", 0.151, 0.4224, 0.7209], ["H", "4a", 0.1676, 0.1824, 0.3278], ["H", "4a", 0.1642, 0.3372, 0.5102], ["H", "4a", 0.2002, 0.3107, 0.1037], ["H", "4a", 0.1953, 0.4197, 0.0538], ["H", "4a", 0.2215, 0.201, 0.1503], ["H", "4a", 0.4037, 0.4643, 0.3754], ["H", "4a", 0.4244, 0.4783, 0.5851], ["H", "4a", 0.438, 0.087, 0.0483], ["H", "4a", 0.4737, 0.0438, 0.4722], ["H", "4a", 0.4689, 0.1203, 0.2474], ["H", "4a", 0.4802, 0.4185, 0.9592], ["O", "4a", 0.2866, 0.0274, 0.78], ["O", "4a", 0.3268, 0.3188, 0.894]], "relaxed_in": "r²SCAN+rVV10", "starting_structure": "a measured one from the Crystallography Open Database"}, "ground_state": {"method": "r²SCAN+rVV10", "program": "dft", "energy_above_hull_meV_per_atom": 126, "magnetic_order": "none"}, "notes_on_the_results": {"notes": ["Every transition is moved up by 1.10 eV, which makes the least direct gap 5.05 eV, as in HSE06. That is also its band gap, to within 0.02 eV.", "The transition across r²SCAN+rVV10's least direct gap, at the zone-boundary point k = (0, 1, 0), is forbidden or nearly so: its Kane energy 2|p|²/m is under 0.01 eV. The first transition at that point whose mean Kane energy is 1 eV or more lies 0.88 eV higher.", "Some polarisation reaches 1 per μm at 5.05 eV, and at 5.31 eV all of them do, a spread of 0.26 eV. The first polarisation lies at 34° from c and the last at 31° from a, 3° apart. In between, the strongest absorption falls back to 1.8 per μm, at 5.27 eV.", "Up to 12 eV, the mean ε₂, smoothed by 0.1 eV, has peaks of 4.9 at 6.2 eV, 1.2 at 7.8 eV and 1.3 at 8.8 eV.", "The remaining notes are on the crystal's structure and ground state.", "Its volume ends 6% smaller than in the measured structure from which it began. The calculation leaves out thermal and zero-point expansion."]}, "run_times": {"this_property": ["HSE06 single point with band energies (74 atoms, 12 k-points, bands at 5 k-points): 26 s on 32 vCPUs (AMD EPYC).", "r²SCAN+rVV10 single point with independent-particle optics (74 atoms, 36 k-points, 258 bands, k·p interpolation between the k-points): 48 s on 16 vCPUs (AMD EPYC).", "r²SCAN+rVV10 single point with independent-particle optics (74 atoms, 36 k-points, 1 k-point for the optics, 107 empty bands): 41 s on 16 vCPUs (AMD EPYC).", "Together these used 38 vCPU-minutes."]}}